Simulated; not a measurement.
{"material": "amorphous SiO₂/largely crystalline HfO₂ with an oxide layer of 75% Ga and 25% W", "family": "dipole layers between amorphous silica and largely crystalline hafnia", "design": {"dopant": "W", "codopant": "Ga", "share": 75}, "added_cations_1e14_per_cm2": {"Ga": 5.44, "W": 1.81}, "method": "Learned potentials made this structure. NEP89 quenched the two films, and PET-MAD relaxed them, and then, with every mass set to 25 u, melted the middle of the stack at 5000 K, held it at 3200 K for 4.5 ps, cooled it to 1400 K in 9 ps and then to 100 K, and relaxed it. r²SCAN at 500 eV (PAW, Γ point, dipole correction) then relaxed it for up to 12 steps, towards 0.12 eV/Å. Atoms tagged 0 stayed where the potentials put them, and those tagged 2 moved as one body. The undoped stacks' and crystalline oxides' values were calculated beforehand in the DFT code, with the same PAW files. A threshold shift is the vacuum step of a blank, which is the same stack with a layer of HfO₂, less this stack's.", "check_against_measurements": "This method missed its check: for six elements, differences between mean shifts were 0.32 V off, where 0.25 was allowed and predicting no change gives 0.44. That supports a large change's direction, and not its size. The other quantities are unchecked. No measured shift was compared for Ga. No measured shift was compared for W.", "limits": "There is no silicon channel, gate metal or fixed charge, and the layer was put at the interface by hand. The potentials have no explicit long-range electrostatics. PET-MAD's energies favour large dipoles more than r²SCAN's do, so it probably exaggerates differences between layers. The slab's free faces can set its gap. The melt's height is fixed by an assumed volume for each oxide, which the added thickness mostly repeats.", "note": "This is one small glass. Its step scatters from glass to glass by 0.6 to 1.2 V, depending on the layer, so only the mean of many is a prediction. A state's shares are as the DFT code divides it among the atoms, and another division would give other shares.", "zero_of_the_shifts": "The blank only adds HfO₂ to HfO₂, which should shift nothing, yet its vacuum step lies 0.26 ± 0.05 V from that of the stack with no layer, for an unknown cause. So the zero of these shifts is unsure by about that much, and those from the blank were mostly more negative than the measured ones.", "threshold_shift_of_all_cells_V": {"mean": 0.185, "standard_error": 0.071, "cells": 127, "mean_from_the_stack_with_no_layer": 0.453}, "r2SCAN": {"vacuum_step_hafnia_less_silica_eV": -3.298, "slab_gap_eV": 3.013, "highest_filled_state_shares": {"O": 0.95, "Si": 0.01, "Hf": 0.0, "W": 0.0, "Ga": 0.04}, "lowest_empty_state_shares": {"O": 0.39, "Si": 0.0, "Hf": 0.17, "W": 0.38, "Ga": 0.05}, "threshold_shift_V": 1.69, "largest_force_left_eV_per_angstrom": 0.417, "dopants": {"Ga": {"effective_coordination_number": 3.99, "oxygen_bond_angstrom": 1.862, "share_of_its_oxygens_on_Si": 0.41, "share_of_its_oxygens_on_Hf": 0.5}, "W": {"effective_coordination_number": 4.16, "oxygen_bond_angstrom": 1.801, "share_of_its_oxygens_on_Si": 0.11, "share_of_its_oxygens_on_Hf": 0.44}}, "Si_O_Si_bridges": 43, "oxygens_on_one_Si": 10, "O_O_bonds": 0}, "structure_from_the_learned_potentials": {"cell_angstrom": [10.5, 10.5, 29.0], "elements": "O O O Si O Si O Si O O O Si Si O Si O Si O O Si O O O Si Si O O O Si Si O Si O Si O Si O Si O Si O O Si O Si O O O O Si O O O O O O O O O O Si O Si O Si O O O O O Si O Hf Hf O Hf O O O O O O Hf O Hf Hf O Hf O Hf O O O O O Hf Hf Hf O O Hf O Hf O O O O Hf Hf O O O Hf O O O Hf O O Hf O O O Hf O O O O O O Hf O Hf O O O Hf O O Hf O O Hf O W W O O Ga O O O O Ga O O O Ga O O Ga O Ga O O Ga O", "tags": "11101001101000111110100100000011100101010110010010110101001111001000111022211212212212111122111211121212112121212212112221222121211121221212122111111111111111111111111", "positions_angstrom": [[2.442, 5.959, 9.903], [6.042, 10.253, 11.948], [4.555, 0.522, 9.878], [3.048, 6.274, 8.462], [5.638, 6.015, 9.957], [3.704, 4.766, 5.997], [3.866, 1.414, 7.507], [4.674, 0.502, 11.539], [0.664, 9.523, 12.222], [5.513, 8.206, 5.382], [6.441, 4.645, 12.011], [8.765, 9.824, 6.315], [5.03, 0.634, 8.324], [2.208, 0.648, 5.558], [2.169, 9.2, 11.66], [5.466, 5.711, 14.457], [5.66, 7.333, 8.991], [8.649, 8.481, 11.711], [8.472, 1.618, 9.835], [8.962, 6.721, 6.506], [1.421, 5.43, 12.305], [8.94, 5.704, 7.786], [10.147, 10.12, 5.47], [1.706, 6.676, 13.323], [7.987, 1.631, 8.302], [7.657, 6.452, 5.536], [0.04, 3.918, 8.943], [5.44, 9.821, 7.433], [5.764, 9.775, 5.826], [8.961, 4.293, 8.582], [4.586, 1.921, 12.328], [2.577, 4.669, 15.55], [1.224, 1.393, 9.152], [3.611, 1.467, 5.907], [2.461, 5.691, 5.394], [5.426, 5.767, 11.532], [8.666, 0.412, 7.505], [9.029, 1.868, 11.331], [1.766, 6.825, 7.641], [1.002, 10.258, 9.14], [6.324, 6.992, 7.58], [8.079, 4.399, 9.913], [2.498, 4.972, 11.161], [6.371, 1.542, 8.374], [6.106, 6.777, 5.974], [9.03, 0.472, 12.107], [8.414, 3.063, 7.652], [5.112, 5.533, 5.571], [2.056, 9.363, 10.028], [1.471, 6.856, 6.032], [6.424, 8.525, 9.695], [10.084, 9.881, 9.871], [4.819, 0.511, 5.23], [4.853, 8.727, 13.992], [8.879, 8.308, 6.911], [7.749, 7.66, 14.213], [3.632, 4.993, 7.618], [3.628, 3.132, 5.584], [2.493, 7.764, 12.398], [0.03, 2.438, 11.19], [9.724, 9.656, 11.459], [5.907, 7.189, 12.274], [1.202, 9.896, 5.977], [1.726, 8.403, 5.497], [7.968, 4.456, 11.539], [1.096, 9.805, 7.581], [4.09, 7.516, 8.66], [7.354, 10.024, 5.498], [8.235, 2.981, 12.151], [2.209, 3.514, 10.515], [0.878, 2.823, 9.878], [10.402, 6.494, 5.764], [4.118, 9.339, 23.336], [9.374, 9.334, 23.348], [5.264, 0.586, 23.77], [3.062, 9.402, 19.592], [1.817, 2.292, 18.056], [0.338, 2.334, 21.951], [4.765, 2.19, 18.163], [5.59, 5.838, 21.951], [5.26, 4.089, 23.765], [4.074, 7.418, 19.318], [4.114, 5.835, 23.335], [8.12, 2.334, 21.765], [4.024, 9.516, 15.632], [1.455, 0.586, 22.233], [6.89, 4.05, 20.069], [0.411, 7.799, 18.509], [7.227, 3.069, 17.629], [8.142, 5.683, 19.504], [0.341, 9.336, 21.952], [8.115, 5.838, 21.764], [1.784, 0.584, 20.027], [1.717, 3.966, 20.092], [3.903, 0.824, 15.131], [1.45, 7.585, 22.229], [5.259, 4.14, 17.831], [3.158, 2.227, 19.587], [6.871, 7.518, 20.069], [2.824, 0.591, 23.708], [0.567, 0.564, 17.838], [0.017, 7.58, 23.763], [2.837, 5.839, 19.711], [5.26, 7.586, 23.766], [1.31, 5.916, 18.475], [9.824, 9.744, 18.795], [8.078, 0.586, 23.726], [5.7, 7.717, 18.199], [4.115, 2.335, 23.338], [0.142, 10.373, 16.09], [2.863, 5.832, 21.746], [4.327, 9.509, 17.782], [1.451, 4.084, 22.23], [2.869, 9.347, 21.748], [2.94, 3.473, 14.573], [5.595, 9.339, 21.956], [8.171, 2.528, 19.623], [6.808, 9.364, 18.309], [2.82, 4.087, 23.704], [9.372, 2.332, 23.347], [0.335, 5.833, 21.947], [9.739, 2.093, 18.371], [8.075, 7.587, 23.721], [6.706, 4.087, 22.247], [0.017, 4.083, 23.765], [9.466, 4.094, 19.973], [2.868, 2.334, 21.747], [3.343, 10.195, 12.076], [2.821, 7.588, 23.698], [6.432, 0.566, 16.551], [8.166, 9.218, 19.718], [9.029, 5.258, 14.82], [9.369, 5.832, 23.346], [7.29, 0.691, 19.993], [8.074, 4.085, 23.721], [8.124, 9.344, 21.765], [0.427, 3.916, 18.45], [0.021, 0.583, 23.768], [1.715, 7.722, 20.167], [6.71, 0.587, 22.25], [4.356, 0.471, 19.876], [5.594, 2.336, 21.957], [6.705, 7.587, 22.248], [10.422, 7.481, 16.572], [7.106, 2.132, 16.003], [5.976, 7.342, 14.366], [9.348, 5.213, 17.825], [4.139, 4.3, 19.456], [6.842, 8.734, 11.43], [3.757, 4.822, 16.73], [0.278, 7.388, 13.871], [9.306, 7.397, 19.623], [2.396, 6.054, 14.67], [4.19, 2.266, 14.06], [8.909, 5.666, 11.974], [6.484, 5.818, 18.102], [3.953, 5.192, 11.855], [5.54, 0.423, 18.325], [5.822, 2.91, 15.039], [2.336, 8.746, 15.284], [10.066, 5.657, 16.156], [1.09, 4.489, 16.355], [0.559, 8.752, 15.327], [8.565, 1.903, 15.165], [1.732, 9.316, 18.082], [9.081, 6.516, 13.52], [5.588, 7.808, 16.192]]}, "structure_after_r2SCAN": {"cell_angstrom": [10.5, 10.5, 29.0], "elements": "O O O Si O Si O Si O O O Si Si O Si O Si O O Si O O O Si Si O O O Si Si O Si O Si O Si O Si O Si O O Si O Si O O O O Si O O O O O O O O O O Si O Si O Si O O O O O Si O Hf Hf O Hf O O O O O O Hf O Hf Hf O Hf O Hf O O O O O Hf Hf Hf O O Hf O Hf O O O O Hf Hf O O O Hf O O O Hf O O Hf O O O Hf O O O O O O Hf O Hf O O O Hf O O Hf O O Hf O W W O O Ga O O O O Ga O O O Ga O O Ga O Ga O O Ga O", "tags": "11101001101000111110100100000011100101010110010010110101001111001000111022211212212212111122111211121212112121212212112221222121211121221212122111111111111111111111111", "positions_angstrom": [[2.436, 5.951, 9.894], [6.09, 10.197, 11.946], [4.574, 0.476, 9.88], [3.048, 6.274, 8.462], [5.605, 5.954, 9.911], [3.704, 4.766, 5.997], [3.866, 1.414, 7.507], [4.718, 0.436, 11.522], [0.71, 9.55, 12.241], [5.513, 8.206, 5.382], [6.391, 4.546, 11.961], [8.765, 9.824, 6.315], [5.03, 0.634, 8.324], [2.208, 0.648, 5.558], [2.19, 9.182, 11.631], [5.447, 5.596, 14.373], [5.655, 7.301, 8.981], [8.702, 8.454, 11.798], [8.485, 1.59, 9.836], [8.962, 6.721, 6.506], [1.363, 5.371, 12.21], [8.94, 5.704, 7.786], [10.147, 10.12, 5.47], [1.667, 6.62, 13.201], [7.987, 1.631, 8.302], [7.657, 6.452, 5.536], [0.04, 3.918, 8.943], [5.44, 9.821, 7.433], [5.764, 9.775, 5.826], [8.961, 4.293, 8.582], [4.648, 1.857, 12.325], [2.477, 4.56, 15.376], [1.196, 1.373, 9.131], [3.611, 1.467, 5.907], [2.461, 5.691, 5.394], [5.396, 5.681, 11.472], [8.666, 0.412, 7.505], [9.053, 1.857, 11.32], [1.766, 6.825, 7.641], [0.994, 10.241, 9.128], [6.324, 6.992, 7.58], [8.026, 4.341, 9.874], [2.484, 4.922, 11.106], [6.371, 1.542, 8.374], [6.106, 6.777, 5.974], [9.052, 0.462, 12.106], [8.414, 3.063, 7.652], [5.112, 5.533, 5.571], [2.067, 9.366, 10.014], [1.471, 6.856, 6.032], [6.46, 8.457, 9.704], [10.093, 9.838, 9.892], [4.819, 0.511, 5.23], [4.86, 8.665, 13.914], [8.879, 8.308, 6.911], [7.719, 7.612, 14.222], [3.632, 4.993, 7.618], [3.628, 3.132, 5.584], [2.483, 7.712, 12.315], [0.055, 2.423, 11.186], [9.761, 9.649, 11.482], [5.912, 7.103, 12.221], [1.202, 9.896, 5.977], [1.726, 8.403, 5.497], [7.924, 4.417, 11.485], [1.096, 9.805, 7.581], [4.09, 7.516, 8.66], [7.354, 10.024, 5.498], [8.259, 2.977, 12.131], [2.23, 3.467, 10.458], [0.871, 2.803, 9.849], [10.402, 6.494, 5.764], [4.116, 9.109, 23.124], [9.373, 9.104, 23.136], [5.263, 0.356, 23.558], [3.092, 9.202, 19.414], [1.853, 2.106, 17.848], [0.337, 2.104, 21.74], [4.828, 1.983, 18.02], [5.588, 5.608, 21.739], [5.259, 3.858, 23.554], [4.077, 7.215, 19.152], [4.112, 5.605, 23.124], [8.119, 2.104, 21.553], [4.03, 9.392, 15.559], [1.454, 0.356, 22.022], [6.916, 3.823, 19.907], [0.447, 7.61, 18.316], [7.321, 2.835, 17.512], [8.114, 5.446, 19.263], [0.34, 9.106, 21.741], [8.114, 5.607, 21.553], [1.773, 0.376, 19.816], [1.72, 3.753, 19.892], [3.892, 0.724, 15.095], [1.449, 7.354, 22.018], [5.21, 3.914, 17.436], [3.195, 2.056, 19.378], [6.87, 7.264, 19.884], [2.823, 0.36, 23.497], [0.612, 0.372, 17.712], [0.016, 7.35, 23.552], [2.861, 5.61, 19.487], [5.259, 7.356, 23.555], [1.308, 5.707, 18.29], [9.905, 9.532, 18.71], [8.077, 0.356, 23.515], [5.706, 7.485, 18.023], [4.114, 2.105, 23.126], [0.086, 10.209, 15.983], [2.862, 5.602, 21.535], [4.419, 9.349, 17.722], [1.45, 3.854, 22.019], [2.868, 9.117, 21.536], [2.848, 3.373, 14.394], [5.594, 9.109, 21.745], [8.196, 2.321, 19.433], [6.951, 9.026, 18.037], [2.819, 3.857, 23.492], [9.371, 2.101, 23.136], [0.334, 5.603, 21.736], [9.772, 1.874, 18.213], [8.074, 7.356, 23.51], [6.704, 3.856, 22.035], [0.016, 3.853, 23.554], [9.472, 3.897, 19.756], [2.866, 2.104, 21.536], [3.385, 10.142, 12.078], [2.82, 7.358, 23.487], [6.459, 0.319, 16.431], [8.213, 8.933, 19.499], [9.026, 5.22, 14.565], [9.368, 5.602, 23.135], [7.195, 0.464, 19.709], [8.073, 3.855, 23.509], [8.123, 9.114, 21.554], [0.432, 3.72, 18.232], [0.02, 0.353, 23.556], [1.718, 7.509, 19.973], [6.708, 0.357, 22.039], [4.34, 0.303, 19.774], [5.593, 2.106, 21.746], [6.704, 7.357, 22.036], [10.443, 7.315, 16.405], [7.055, 1.923, 15.923], [5.955, 7.232, 14.242], [9.308, 4.996, 17.605], [4.129, 4.083, 19.153], [6.895, 8.692, 11.41], [3.627, 4.714, 16.568], [0.256, 7.368, 13.724], [9.302, 7.152, 19.372], [2.312, 5.973, 14.559], [4.086, 2.144, 14.001], [8.79, 5.706, 11.829], [6.434, 5.556, 17.876], [3.919, 5.148, 11.84], [5.635, 0.242, 18.284], [5.634, 2.909, 15.339], [2.342, 8.655, 15.168], [10.011, 5.514, 15.955], [1.004, 4.309, 16.163], [0.562, 8.641, 15.172], [8.386, 1.81, 14.872], [1.794, 9.109, 17.877], [9.048, 6.569, 13.346], [5.462, 7.629, 16.065]]}, "run_times": ["melt and quench of 2 cells with the learned potential PET-MAD, 64 runs (167 atoms): 2,090 to 6,713 s each on 4 vCPUs (AMD EPYC, Intel Xeon).", "r²SCAN relaxation, 127 runs (167 atoms): 114 to 1,337 s each on 16 vCPUs (AMD EPYC, Intel Xeon).", "HSE06 single point, 4 runs (167 atoms): 432 to 1,443 s each on 16 vCPUs (AMD EPYC, Intel Xeon)."]}